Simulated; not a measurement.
{"formula": "LaSe2", "space_group": "P2_1/c", "property": "surface energy and band edges", "of": {"face": "(0 0 1)", "termination": "LaSe2, with LaSe2 at 2.09 Å, LaSe2 at 4.26 Å, LaSe2 at 6.35 Å and LaSe at 8.49 Å beneath it as cut"}, "method": {"name": "r²SCAN+rVV10 on a slab, with HSE06 for the band edges that are marked so", "program": "dft", "known_error": "In our tests on ten faces, ionisation energies were on average 0.4 eV off in HSE06 and 0.8 in r²SCAN, and up to 1.1 and 1.7 too low (MgO), and seven faces' affinities 0.3 and 0.4 eV off on average, and up to 0.9 and 1.2; the surface energy is untested."}, "notes": ["The cut breaks 16.4 La–Se (3.03 to 3.25 Å) bonds per nm², for the two new faces together.", "The slab is bare and stoichiometric. A learned potential (PET-OMat) chose its cut and starting positions, from which r²SCAN+rVV10 relaxed it, with its middle held. A reconstruction may have been missed."], "caution": "The crystal's structure or ground state is in some doubt; see the notes after the results.", "structure": {"cell": {"a": 8.585, "b": 4.262, "c": 8.516, "beta": 90.16}, "sites": [["La", "4e", 0.2236, 0.2211, 0.3727], ["Se", "4e", 0.1344, 0.7418, 0.1253], ["Se", "4e", 0.4978, 0.6762, 0.384]], "relaxed_in": "r²SCAN+rVV10", "starting_structure": "a calculated one from the Materials Project", "slab": {"atoms": 36, "thickness_A": 25.5, "surface_cell": {"a": 4.26, "b": 8.58, "gamma": 90.0}}}, "values": {"surface_energy_J_per_m2": 0.93, "ionisation_energy_eV": 4.36, "electron_affinity_eV": 3.92, "ionisation_energy_hse06_eV": 4.48, "electron_affinity_hse06_eV": 3.81, "gap_at_face_eV": 0.44, "tensile_surface_stress_averaged_over_directions_N_per_m": 0.0, "outer_atoms_move_out_from_slab_middle_A": {"Se": {"least": -0.01, "greatest": 0.2}, "La": -0.32}}, "ground_state": {"method": "r²SCAN+rVV10", "program": "dft", "energy_above_hull_meV_per_atom": 0, "magnetic_order": "none"}, "notes_on_the_results": {"notes": ["The remaining notes are on the crystal's structure and ground state.", "In r²SCAN+rVV10, a gap as narrow as this crystal's is often half the real one, or less."]}, "run_times": {"this_property": ["The learned potential PET-OMat, first guess at the structure, which DFT may not use (12 atoms): 11 s on 4 vCPUs (AMD EPYC).", "The learned potential PET-OMat, screening and relaxations of candidate slabs, 3 runs (at most 128 atoms): from 60 s (1 face) to 5.8 min (15 faces) on 16 vCPUs (AMD EPYC), summing to 7.9 min.", "r²SCAN+rVV10 relaxation in a fixed cell, 6 runs (cell with vacuum): from 25 s (24 atoms, 18 k-points, 7 steps) to 2.5 min (36 atoms, 12 k-points, 7 steps) on 16 vCPUs, summing to 6.3 min.", "r²SCAN+rVV10 single point, 9 runs: from 10 s (12 atoms, 112 k-points) to 55 s (36 atoms, 28 k-points, cell with vacuum) on 16 vCPUs, summing to 4.1 min.", "r²SCAN+rVV10 single point, 3 runs (24 atoms, 8 k-points, cell with vacuum): 32 to 61 s each on 4 vCPUs (AMD EPYC), summing to 2.4 min.", "r²SCAN+rVV10 single point with band energies, 3 runs (36 atoms, cell with vacuum): from 77 s to 2.4 min (both of those: 28 k-points, bands at 26 k-points) on 16 vCPUs (AMD EPYC), summing to 5.1 min.", "r²SCAN+rVV10 single point with band energies, 2 runs (12 atoms, 72 k-points, bands at 1 k-point): 18 to 19 s each on 4 vCPUs (AMD EPYC).", "HSE06 single point with band energies (12 atoms, 72 k-points, bands at 2 k-points): 64 s on 16 vCPUs (AMD EPYC).", "HSE06 single point, 3 runs (24 atoms, 8 k-points, cell with vacuum): 51 to 72 min each on 16 vCPUs (AMD EPYC), summing to 2.9 h.", "Together these used 53 vCPU-hours.", "These runs were for 3 cuts of its faces together."]}}